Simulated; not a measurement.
{"formula": "Y5Zr", "space_group": "Amm2", "property": "plasma frequency and Fermi velocity", "method": {"name": "r²SCAN", "program": "The DFT code and BoltzTraP2 26.3.1", "known_error": "In our tests on 28 metals, its plasma frequencies missed the measured ones by 13% in the median and were mostly too high, most of all in the magnets Fe and FeSn, at 1.7 and 2.6 times the measured."}, "notes": ["BoltzTraP2 interpolated the bands from 190 irreducible k-points. The sums over the Fermi surface are at 300 K, without spin–orbit coupling. The plasma frequency is Drude's, unscreened. All electrons are taken to have one mean free path λ, which isn't calculated. Correlations that make electrons heavier are left out.", "These are the figures of the magnetic order that is given, and can change much with that order."], "caution": "The crystal's structure or ground state is in some doubt; see the notes after the results.", "values": {"plasma_frequency_eV": 2.62, "rms_fermi_velocity_1e5_m_per_s": 2.68, "resistivity_times_mean_free_path_1e-16_ohm_m2": 20.5, "lowest_plasma_frequency_eV": 2.12, "highest_plasma_frequency_eV": 2.94, "resistivity_times_mean_free_path_along_best_axis_1e-16_ohm_m2": 16.3, "resistivity_times_mean_free_path_along_worst_axis_1e-16_ohm_m2": 31.0, "spin_polarisation_of_current_percent": -3}, "structure": {"cell": {"a": 5.675, "b": 3.572, "c": 18.592}, "sites": [["Y", "2a", 0, 0, 0], ["Y", "2a", 0, 0, 0.3286], ["Y", "2a", 0, 0, 0.6592], ["Y", "2b", 0.5, 0, 0.213], ["Y", "2b", 0.5, 0, 0.8914], ["Zr", "2b", 0.5, 0, 0.5518]], "relaxed_in": "r²SCAN", "starting_structure": "a calculated one from the Alexandria database"}, "ground_state": {"method": "r²SCAN", "program": "dft", "energy_above_hull_meV_per_atom": 85, "magnetic_order": "ferromagnetic", "kind_of_order_is_decided_in_this_method": false}, "notes_on_the_results": {"notes": ["The plasma frequency is 2.94 eV along a, 2.71 along b and 2.12 along c, with a root mean square of 2.62.", "The resistivity times λ is 16.3 × 10⁻¹⁶ Ω m² along a, 19.0 along b and 31.0 along c, with a harmonic mean of 20.5.", "The mean plasma frequency is 1.82 eV for the majority spin and 1.88 eV for the minority spin, which add in squares. In these sums the two spins have 0.53 and 0.62 states per eV and atom, with root-mean-square velocities of 2.75 and 2.62 × 10⁵ m/s. With one relaxation time, the current's spin polarisation is 3%, in favour of the minority spin.", "The remaining notes are on the crystal's structure and ground state.", "Another structure of this formula, one from Alexandria in space group Cm, lies 12 meV per atom below the crystal.", "The magnetic order is undecided, since the lowest states are too close to rank with confidence. DFT often gives a metal weak moments that the real one lacks, so this one's may not be real."]}, "run_times": {"this_property": ["r²SCAN single point with band energies, 3 runs (6 atoms, 480 k-points, spin-polarised): from 24 s (bands at 320 k-points) to 49 s (bands at 81 k-points) on 16 vCPUs, summing to 1.9 min.", "BoltzTraP2, band interpolation and Boltzmann transport, 2 runs (6 atoms, 14 bands): 4 s (81 irreducible k-points) and 5 s (190 irreducible k-points) on 4 vCPUs (AMD EPYC).", "Together these used 32 vCPU-minutes."]}}